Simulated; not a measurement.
{"formula": "CsKCdH4", "space_group": "Cmcm", "property": "relaxed structure and formation energy", "method": {"name": "r²SCAN", "program": "dft", "known_error": "On compounds other than oxides and halides in our tests, it missed measured formation enthalpies by 0.06 eV per atom and volumes by 1.6% on average. Its competing phases and elements may have used any of our builds. Put on one zero, their energies agreed within 0.13 meV per atom in nine of ten, but about one magnetic run in fifty ended in another state."}, "notes": ["A learned potential took the relaxation's first steps, and DFT finished it. No distortion of lower symmetry was looked for, except any that an order of spins or orbitals brings, so the crystal may be unstable against one.", "The hull is built from a list of measured and predicted phases of these elements, in the same method. Most of those were relaxed by a learned potential and then loosely by DFT, which in a few left the potential's cell as it was.", "The formation energy leaves out zero-point energy, which matters with so much hydrogen.", "A label such as H1 counts that element's sites, in the structure's order.", "The formation energy is relative to bcc Cs, bcc K, hcp Cd and H₂ molecules.", "Our list of phases has no other structure of this formula, so none was compared.", "The gap in r²SCAN is typically 20 to 30% too narrow, by our tests."], "values": {"formation_energy_eV_per_atom": -0.225, "energy_above_hull_meV_per_atom": 23, "cohesive_energy_eV_per_atom": 1.93, "band_gap_eV": 3.16, "gap_is_direct": false, "least_direct_gap_eV": 3.29, "density_g_per_cm3": 3.12, "volume_Å3_per_atom": 21.95, "magnetic_order": "none", "dimensions_of_bonding": 3, "is_polar": false, "nearest_neighbours_Å": {"Cd–H": 1.82, "K–H": 2.72, "Cs–H": 3.02}, "neighbours": {"Cs": "10 H at 3.02 to 3.56 Å", "K": "6 H (2 at 2.72 and 4 at 2.84 Å) [KH₆ octahedron, angles 73 to 107°]", "Cd": "4 H (2 at 1.82 and 2 at 1.85 Å) [CdH₄ tetrahedron, angles 104 to 111°]", "H1": "1 Cd at 1.82 Å, 1 K at 2.72 Å and 3 Cs (1 at 3.02 and 2 at 3.56 Å)", "H2": "1 Cd at 1.85 Å, 2 K at 2.84 Å and 2 Cs at 3.14 and 3.28 Å"}, "shortest_distances_of_other_pairs_Å": {"Cs–Cd": 3.64}, "lowest_mixture_of_other_formulas": [{"formula": "Cs2CdH4", "space_group": "Pnma", "share_of_atoms": 0.5, "formation_energy_eV_per_atom": -0.262, "structure_is_by_analogy": true}, {"formula": "K2CdH4", "space_group": "Pnma", "share_of_atoms": 0.5, "formation_energy_eV_per_atom": -0.235, "structure_is_by_analogy": true}], "energy_above_that_mixture_meV_per_atom": 23}, "structure": {"cell": {"a": 6.407, "b": 11.141, "c": 8.608}, "sites": [["Cs", "4c", 0, 0.3191, 0.25], ["K", "4a", 0, 0, 0], ["Cd", "4c", 0, 0.664, 0.25], ["H", "8f", 0, 0.2352, 0.5832], ["H", "8g", 0.2346, 0.5669, 0.25]], "relaxed_in": "r²SCAN", "before_relaxation": {"source": "a calculated one from the Alexandria database", "space_group": "Cmcm", "cell": {"a": 6.423, "b": 11.125, "c": 8.577}, "sites": [["Cs", "4c", 0, 0.3192, 0.25], ["K", "4a", 0, 0, 0], ["Cd", "4c", 0, 0.6634, 0.25], ["H", "8f", 0, 0.235, 0.581], ["H", "8g", 0.236, 0.5654, 0.25]]}}, "notes_on_the_results": {"notes": ["No moments survive from a start with parallel spins.", "The band gap is indirect, from Γ to the zone-boundary point k = (0, 1, 0). The least direct gap lies at the zone-boundary point k = (0, 1, 0). Here k is in the reciprocal axes of the conventional cell."]}, "run_times": {"relaxation_and_ground_state": ["The learned potential PET-MAD, first guess at the structure, which DFT may not use (14 atoms): 14 s on 4 vCPUs (AMD EPYC).", "r²SCAN single point, 2 runs (14 atoms): 12 s (36 k-points, spin-polarised) and 16 s (144 k-points) on 4 vCPUs (Intel Xeon).", "r²SCAN relaxation (14 atoms, 36 k-points, 5 steps): 23 s on 4 vCPUs (Intel Xeon).", "r²SCAN single point with band energies (14 atoms, 36 k-points, bands at 56 k-points): 8 s on 16 vCPUs (Intel Xeon).", "r²SCAN single point with band energies (14 atoms, 36 k-points, bands at 8 k-points): 16 s on 4 vCPUs (Intel Xeon).", "Together these used 7.5 vCPU-minutes."]}}